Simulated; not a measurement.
{"formula": "Ti4NbRu", "space_group": "C2/m", "property": "relaxed structure and formation energy", "method": {"name": "r²SCAN", "program": "dft", "known_error": "On alloys and other crystals with few anions or none in our tests, it missed measured formation enthalpies by 0.05 eV per atom and volumes by 1.5% on average. Its competing phases and elements may have used any of our builds. Put on one zero, their energies agreed within 0.13 meV per atom in nine of ten, but about one magnetic run in fifty ended in another state."}, "notes": ["A learned potential took the relaxation's first steps, and DFT finished it. No distortion of lower symmetry was looked for, except any that an order of spins or orbitals brings, so the crystal may be unstable against one.", "The hull is built from a list of measured and predicted phases of these elements, in the same method. Most of those were relaxed by a learned potential and then loosely by DFT, which in a few left the potential's cell as it was.", "In our tests the cohesive energies of 22 transition metals missed by 0.4 eV per atom on average, and a compound carries its elements' errors in proportion.", "The states at the Fermi level are averaged over about 0.1 eV.", "A label such as Ti1 counts that element's sites, in the structure's order.", "The formation energy is relative to ω-Ti (lower in r²SCAN than its usual form), bcc Nb and hcp Ru.", "Our list of phases has no other structure of this formula, so none was compared."], "caution": "Some of these results are doubtful; see the notes after them.", "values": {"formation_energy_eV_per_atom": -0.25, "energy_above_hull_meV_per_atom": 40, "cohesive_energy_eV_per_atom": 5.49, "band_gap_eV": 0.0, "states_at_fermi_level_per_eV_per_atom": 1.13, "unenhanced_sommerfeld_coefficient_mJ_per_K2_per_mol_of_atoms": 2.66, "density_g_per_cm3": 6.55, "volume_Å3_per_atom": 16.29, "magnetic_order": "ferromagnetic", "kind_of_order_is_decided_in_this_method": false, "net_moment_μB_per_formula_unit": 0.27, "dimensions_of_bonding": 3, "is_polar": false, "nearest_neighbours_Å": {"Ti–Ru": 2.56, "Ti–Nb": 2.79}, "neighbours": {"Ti1": "3 Ru (1 at 2.56 and 2 at 3.33 Å), 8 Ti at 2.74 to 3.33 Å and 3 Nb (2 at 2.79 and 1 at 3.19 Å)", "Ti2": "3 Ru (2 at 2.69 and 1 at 3.34 Å), 8 Ti at 2.76 to 3.02 Å and 3 Nb (1 at 2.80 and 2 at 3.20 Å)", "Nb": "12 Ti (6 at 2.79 to 2.80 and 6 at 3.19 to 3.20 Å) and 2 Ru at 2.81 Å", "Ru": "12 Ti (6 at 2.56 to 2.69 and 6 at 3.33 to 3.34 Å) and 2 Nb at 2.81 Å"}, "lowest_mixture_of_other_formulas": [{"formula": "Ti4Ru", "space_group": "R-3m", "share_of_atoms": 0.833, "formation_energy_eV_per_atom": -0.348, "structure_is_by_analogy": true}, {"formula": "Nb", "share_of_atoms": 0.167}], "energy_above_that_mixture_meV_per_atom": 40}, "structure": {"cell": {"a": 9.544, "b": 4.467, "c": 5.612, "beta": 125.23}, "sites": [["Ti", "4i", 0.3135, 0, 0.6722], ["Ti", "4i", 0.3438, 0, 0.1916], ["Nb", "2a", 0, 0, 0], ["Ru", "2c", 0, 0, 0.5]], "relaxed_in": "r²SCAN", "before_relaxation": {"source": "a calculated one from the Alexandria database", "space_group": "C2/m", "cell": {"a": 9.571, "b": 4.461, "c": 5.65, "beta": 125.36}, "sites": [["Ti", "4i", 0.3162, 0, 0.6739], ["Ti", "4i", 0.3435, 0, 0.1915], ["Nb", "2a", 0, 0, 0], ["Ru", "2c", 0, 0, 0.5]]}}, "notes_on_the_results": {"notes": ["The magnetic order is undecided, since the lowest states are too close to rank with confidence. DFT often gives a metal weak moments that the real one lacks, so this one's may not be real."]}, "run_times": {"relaxation_and_ground_state": ["The learned potential PET-MAD, first guess at the structure, which DFT may not use (6 atoms): 10 s on 4 vCPUs (Intel Xeon).", "r²SCAN single point, 13 runs (6 atoms): from 10 s (384 k-points, light settings) to 61 s (384 k-points, spin-polarised, light settings) on 4 vCPUs (AMD EPYC), summing to 6.0 min.", "r²SCAN single point (6 atoms, 972 k-points, spin-polarised): 10 s on 16 vCPUs (AMD EPYC).", "r²SCAN relaxation (6 atoms, 400 k-points, spin-polarised, 7 steps): 23 s on 16 vCPUs (AMD EPYC).", "r²SCAN single point with band energies (6 atoms, 972 k-points, bands at 636 k-points, spin-polarised): 28 s on 16 vCPUs (AMD EPYC).", "Together these used 41 vCPU-minutes."]}}